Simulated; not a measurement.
{"formula": "V6CrNi", "space_group": "Cmmm", "property": "a calculation that gave no result", "of": {"calculation": "the spins' linear response", "settings": {"transition": "Curie", "functional": "r2SCAN"}}, "method": {"name": "the spins' linear response, for the crystal as relaxed in r²SCAN", "program": "dft"}, "notes": ["The remaining notes are on the crystal's structure and ground state.", "r²SCAN puts the magnetic metals Cr, Fe and Co too low in energy beside many of their compounds, so one that has been made can seem unstable, most of all where that element is among its competing phases."], "caution": "The crystal's structure or ground state is in some doubt; see the notes after the results.", "structure": {"cell": {"a": 5.859, "b": 8.431, "c": 4.063}, "sites": [["V", "4e", 0.25, 0.25, 0], ["V", "4h", 0.2364, 0, 0.5], ["V", "4j", 0, 0.2529, 0.5], ["Cr", "2a", 0, 0, 0], ["Ni", "2b", 0.5, 0, 0]], "relaxed_in": "r²SCAN", "starting_structure": "a calculated one from the Alexandria database"}, "ground_state": {"method": "r²SCAN", "program": "dft", "energy_above_hull_meV_per_atom": 49, "magnetic_order": "ferromagnetic", "kind_of_order_is_decided_in_this_method": false}, "notes_on_the_results": {"notes": ["The calculation in r²SCAN gave no ordering temperature. The response couldn't be completed, as happens where a moment dies on the finer mesh or the state is unstable, so there are no values.", "The remaining notes are on the crystal's structure and ground state.", "The magnetic order is undecided, since the lowest states are too close to rank with confidence. DFT often gives a metal weak moments that the real one lacks, so this one's may not be real."]}, "run_times": {"this_calculation": ["r²SCAN single point (8 atoms, 160 k-points, spin-polarised, light settings): 12 s on 4 vCPUs (AMD EPYC).", "r²SCAN single point with exchange couplings, stopped by an error (8 atoms, 1,000 k-points, spin-polarised): 4.5 min on 16 vCPUs (AMD EPYC).", "Together these used 73 vCPU-minutes."]}}